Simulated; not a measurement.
{"formula": "Hg2BrF2", "space_group": "P-1", "property": "Bader charges", "method": {"name": "r²SCAN+rVV10, with Bader's analysis of the density", "program": "our DFT code", "known_error": "In our tests on over 100 crystals, our DFT code's and VASP's mean charges of an element differed by 0.01 e in the median, and by about 0.3 e at most, in perchlorates, where our DFT code's match a calculation with all the electrons."}, "notes": ["Sites are numbered by element in the order of the structure's list, and are given only where an element's atoms differ by 0.05 e or more.", "A Bader charge is not an oxidation state: in a salt it's usually smaller, and in an alloy it also counts how the atoms share the space.", "Our own script averages the atoms' charges, and gives any maximum of the density on a bond between two like atoms of a non-metal or metalloid to those atoms.", "The values leave out spin–orbit coupling.", "The remaining notes are on the crystal's structure and ground state.", "The gap of a halide in r²SCAN+rVV10 is typically 25 to 35% too narrow, by our tests."], "caution": "The crystal's structure or ground state is in some doubt; see the notes after the results.", "structure": {"cell": {"a": 3.997, "b": 6.711, "c": 8.417, "alpha": 108.21, "beta": 96.29, "gamma": 105.24}, "sites": [["Hg", "2i", 0.0979, 0.4851, 0.3583], ["Hg", "2i", 0.3215, 0.1894, 0.9237], ["Br", "2i", 0.2201, 0.9589, 0.3172], ["F", "2i", 0.1928, 0.8017, 0.9144], ["F", "2i", 0.4622, 0.5014, 0.1793]], "relaxed_in": "r²SCAN+rVV10", "starting_structure": "a calculated one from the Alexandria database"}, "values": {"mean_charges_e": {"Hg": 0.89, "Br": -0.37, "F": -0.71}, "charges_of_unlike_sites_e": {"Hg1": 0.68, "Hg2": 1.1}, "mean_basin_volumes_Å3": {"Hg": 22.1, "Br": 31.1, "F": 13.0}}, "ground_state": {"method": "r²SCAN+rVV10", "program": "our DFT code", "energy_above_hull_meV_per_atom": 20, "magnetic_order": "none"}, "notes_on_the_results": {"notes": ["The remaining notes are on the crystal's structure and ground state.", "The crystal's relaxation moved far from the starting structure.", "The crystal's strongest bonds, judged by their lengths, formed chains before its relaxation, and now form a three-dimensional network."]}, "run_times": {"this_property": ["Our DFT code, r²SCAN+rVV10 single point with Bader charges (10 atoms, 240 k-points): 10 s on 16 vCPUs (AMD EPYC)."]}}